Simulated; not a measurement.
{"formula": "CaSc2ZrO6", "space_group": "R3", "property": "second-order optical susceptibility", "method": {"name": "r²SCAN perturbation theory to third order, for the electrons at low frequency with the ions held", "program": "The DFT code, with our own scripts for the figures over directions", "known_error": "In our tests on 17 crystals with gaps over 1.5 eV in r²SCAN, a main entry was typically 15% from the one measured with infrared light and at worst 3 times it, in NaNO₂, and small entries were far rougher."}, "notes": ["The response has local fields but no excitons, and keeps r²SCAN's own gap, which is about 4.9 eV on its k-mesh, though a mesh can miss the band edges.", "d is half of χ⁽²⁾, in Voigt's notation with x along a and z along c. Symmetry, and Kleinman's at low frequency, gives the entries that aren't listed, and all change sign in the inverted crystal.", "A powder's d is Kurtz and Perry's root mean square over orientations, which ignores phase matching. The largest d is a size, without its sign.", "Miller's ratio is the powder's d over the cube of the mean linear susceptibility.", "The remaining notes are on the crystal's structure and ground state.", "The gap in r²SCAN is typically 20 to 30% too narrow, by our tests."], "structure": {"cell": {"a": 5.476, "c": 14.448}, "sites": [["Ca", "3a", 0, 0, 0], ["Sc", "3a", 0, 0, 0.2203], ["Sc", "3a", 0, 0, 0.7224], ["Zr", "3a", 0, 0, 0.5124], ["O", "9b", 0.0236, 0.3503, 0.7896], ["O", "9b", 0.0767, 0.7132, 0.2839]], "relaxed_in": "r²SCAN", "starting_structure": "a calculated one from the Alexandria database"}, "values": {"powder_d_pm_per_V": 1.95, "largest_d_with_pump_and_harmonic_polarised_alike_pm_per_V": 2.8, "light_polarised_for_that_d": "at θ = 74° from z and φ = −5° from x", "d_pm_per_V": {"d11": 2.24, "d33": -2.06, "d31": 1.0, "d22": 0.64}, "refractive_indices_for_light_polarised": {"across c": 2.064, "along c": 1.997}, "miller_ratio_pm_per_V": 0.061}, "ground_state": {"method": "r²SCAN", "program": "dft", "energy_above_hull_meV_per_atom": 41, "magnetic_order": "none"}, "run_times": {"this_property": ["r²SCAN DFPT Raman tensors and χ⁽²⁾ with their ground state (10 atoms, 3×3×3 k-mesh, 4×4×4 k-mesh for the density and further k-points of its own for the field's response): 37 s on 16 vCPUs (Intel Xeon)."]}}